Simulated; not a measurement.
{"formula": "BaSr2F7", "space_group": "C2/m", "property": "band gap and magnetic moments under pressure", "method": {"name": "r²SCAN, from cells of slightly less and more volume with the shape and atoms relaxed, at 0 K", "program": "dft", "known_error": "In our tests of r²SCAN on nine mostly stiff crystals without moments, the gap's dE/d ln V was on average 1.0 eV from the measured one and its dE/dP 7 meV per GPa, though a soft crystal's error per GPa can be many times that, and those tests say nothing of a magnet's slopes."}, "notes": ["The remaining notes are on the crystal's structure and ground state.", "Where the moments lie on non-metals, the gap in r²SCAN can be far narrower than a hybrid functional's.", "r²SCAN can choose the wrong magnetic order, or give one to a crystal that really has none."], "caution": "The crystal's structure or ground state is in some doubt; see the notes after the results.", "structure": {"cell": {"a": 7.273, "b": 4.216, "c": 11.528, "beta": 91.97}, "sites": [["Ba", "2a", 0, 0, 0], ["Sr", "4i", 0.3498, 0, 0.3026], ["F", "2d", 0, 0.5, 0.5], ["F", "4i", 0.0117, 0, 0.2333], ["F", "4i", 0.3075, 0, 0.6391], ["F", "4i", 0.3386, 0, 0.0863]], "relaxed_in": "r²SCAN", "starting_structure": "a calculated one from the Alexandria database"}, "values": {"gap_slope_with_pressure_meV_per_GPa": 48.3, "gap_slope_with_log_volume_eV": -2.87, "least_direct_gap_slope_with_log_volume_eV": -2.92, "log_moment_slope_with_log_volume": 0.03, "hydrostatic_bulk_modulus_GPa": 59.4}, "ground_state": {"method": "r²SCAN", "program": "dft", "energy_above_hull_meV_per_atom": 66, "band_gap_eV": 1.61, "magnetic_order": "ferromagnetic", "kind_of_order_is_decided_in_this_method": false}, "notes_on_the_results": {"notes": ["With 2% less and more volume (steps of 0.02 in ln V), and the shape and atoms relaxed, in the same magnetic order, the pressure changes by +1.25 and −1.13 GPa, which is a bulk modulus of 59.4 GPa. Each 1% of volume changes a by 0.29%, b by 0.35% and c by 0.35%, and the angles too.", "The r²SCAN gap changes by +60 meV when squeezed and by −55 meV when stretched, so dE/d ln V is −2.87 eV and dE/dP is 48.3 meV per GPa.", "The least direct gap changes by +61 meV when squeezed and by −56 meV when stretched, so its dE/d ln V is −2.92 eV and its dE/dP is 49.1 meV per GPa.", "The integral of the spin density's size, which is 0.11 μB per atom, changes by −0.07% when squeezed and by +0.07% when stretched, so d ln m/d ln V is 0.03. The net moment doesn't change.", "The remaining notes are on the crystal's structure and ground state.", "The crystal's relaxation began in space group R-3m with 10 atoms in the primitive cell, and didn't keep that symmetry.", "The magnetic order is undecided, since the lowest states are too close to rank with confidence.", "The gap depends on the order: in r²SCAN and on the same k-points, another state, with opposed spins and no net moment, has a gap that is 0.09 eV wider."]}, "run_times": {"this_property": ["r²SCAN relaxation in a fixed cell, 7 runs (20 atoms, 120 k-points, spin-polarised): from 24 s (1 step) to 47 s (6 steps) on 16 vCPUs (AMD EPYC), summing to 4.2 min.", "r²SCAN single point, 2 runs (10 atoms, 225 k-points, spin-polarised): 10 s each on 16 vCPUs (AMD EPYC).", "r²SCAN single point with band energies, 3 runs (10 atoms, 225 k-points, bands at 52 k-points, spin-polarised): 11 to 24 s each on 16 vCPUs (AMD EPYC), summing to 50 s.", "Together these used 85 vCPU-minutes."]}}